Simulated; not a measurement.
{"formula": "ZrFe6Ge6", "space_group": "P6/mmm", "property": "surface energy and work function", "of": {"face": "(0 0 0 1)", "termination": "half a plane of Ge, with Ge at 1.31 Å beneath it as cut"}, "method": {"name": "r²SCAN on a slab", "program": "dft", "known_error": "In our r²SCAN tests on four faces of Fe and Ni, work functions were 0.25 to 1.0 eV too low, and Fe's mean surface energy matched measurement; other magnets' are untested."}, "notes": ["The slab was started in the crystal's magnetic order, and no other was tried at the face.", "The surface stress is rough: in our test on one face of a metal, it went from 0.8 to 1.9 N/m with the mesh and the thickness.", "The moments are sizes, for each element's outermost atoms, however deep those lie. Each is within a sphere whose radius is about 0.4 of its atom's shortest bond, so a change in that bond at the face changes the value by that alone.", "The cut leaves half of one plane on each side, and a face that ends in a whole plane can have very different values.", "The cut breaks 26.9 Fe–Ge (2.50 Å) and 4.5 Ge–Ge (2.61 Å) bonds per nm², for the two new faces together.", "The slab is bare and stoichiometric. A learned potential (PET-OMat) chose its cut and starting positions, from which r²SCAN relaxed it. A reconstruction may have been missed, and no other thickness was tried.", "The remaining notes are on the crystal's structure and ground state.", "r²SCAN can give a metal moments that are too large, or that the real one lacks, and can choose the wrong order."], "structure": {"cell": {"a": 5.071, "c": 8.113}, "sites": [["Zr", "1a", 0, 0, 0], ["Fe", "6i", 0.5, 0, 0.2504], ["Ge", "2c", "1/3", "2/3", 0], ["Ge", "2d", "1/3", "2/3", 0.5], ["Ge", "2e", 0, 0, 0.339]], "relaxed_in": "r²SCAN", "starting_structure": "a calculated one from the Materials Project", "slab": {"atoms": 52, "thickness_A": 16.2, "surface_cell": {"a": 5.07, "b": 8.78, "gamma": 90.0}}}, "values": {"surface_energy_J_per_m2": 1.42, "work_function_eV": 5.13, "tensile_surface_stress_averaged_over_directions_N_per_m": 2.7, "outer_atoms_move_out_from_slab_middle_A": {"Ge": 0.1}, "moment_within_spheres_of_topmost_atoms_μB": {"Fe": 2.74}, "their_moment_within_spheres_in_the_crystal_μB": {"Fe": 2.54}}, "ground_state": {"method": "r²SCAN", "program": "dft", "energy_above_hull_meV_per_atom": 0, "magnetic_order": "antiferromagnetic"}, "notes_on_the_results": {"notes": ["Another cut of this face gives 1.37 J/m², as the mean of its two sides."]}, "run_times": {"this_property": ["The learned potential PET-OMat, first guess at the structure, which DFT may not use (13 atoms): 6 s on 4 vCPUs (AMD EPYC).", "The learned potential PET-OMat, screening and relaxations of candidate slabs, 3 runs (at most 96 atoms): from 63 s (1 face) to 2.5 min (12 faces) on 16 vCPUs, summing to 5.1 min.", "r²SCAN relaxation in a fixed cell (26 atoms, 64 k-points, spin-polarised, cell with vacuum, 4 steps): 87 s on 4 vCPUs (AMD EPYC 9R45).", "r²SCAN relaxation in a fixed cell, 3 runs (spin-polarised, cell with vacuum): from 2.1 min (52 atoms, 40 k-points, 5 steps) to 3.3 min (39 atoms, 32 k-points, 6 steps) on 16 vCPUs (AMD EPYC), summing to 8.1 min.", "r²SCAN single point, 3 runs (spin-polarised): from 43 s (13 atoms, 968 k-points) to 8.7 min (13 atoms, 1,155 k-points) on 4 vCPUs, summing to 12 min.", "r²SCAN single point, 5 runs (spin-polarised): from 89 s (26 atoms, 616 k-points) to 4.3 min (52 atoms, 77 k-points, cell with vacuum) on 16 vCPUs, summing to 13 min.", "Together these used 8.0 vCPU-hours.", "These runs were for 4 cuts of its faces together."]}}